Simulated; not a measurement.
{"formula": "Fe2TeO6", "space_group": "P4_2/mnm", "property": "Raman spectrum", "method": {"name": "harmonic modes at Γ, from force constants by displacements in r²SCAN+U, and Raman tensors by perturbation theory in PBEsol, with Placzek's formula for a powder's areas at 532 nm and 300 K, off resonance", "program": "The DFT code, with our own scripts for the modes, their symmetries and their areas", "known_error": "In our tests on 11 magnets with a gap, ten of them with a U, half of 62 measured Raman lines were met within 1.2%, and nine in ten within 3.8%."}, "notes": ["Strongest means of largest area. Widths aren't calculated, and a narrow line may stand taller.", "At third order the DFT code takes a magnet only in a GGA without a U, whose gap is usually far too narrow, and the response may then be several times too large. So the lines' areas, the permittivity and any longitudinal frequency are unsettled, and nothing that rests on them counts as a value.", "Only a few kinds of bond are examined in naming a mode's motion, so it may also stretch others.", "Scattering by magnons is left out.", "The values leave out spin–orbit coupling.", "The remaining notes are on the crystal's structure and ground state.", "In our tests on oxides, the gap in r²SCAN with a U missed measured ones by 0.5 eV on average, and was about as often too wide as too narrow.", "r²SCAN+U can choose the wrong magnetic order, or give one to a crystal that really has none."], "caution": "Some of these results are doubtful; see the notes after them.", "values": {"lines_allowed_by_symmetry": 16, "strongest_line_cm-1": null, "strongest_line_percent_of_area": null, "strongest_line_efficiency_1e-9_per_cm_per_sr": null, "total_efficiency_1e-9_per_cm_per_sr": null, "lines": [{"frequency_cm-1": 126, "symmetry": "B1g", "area_percent_of_strongest": null, "kinetic_energy_and_motion": "O 100%"}, {"frequency_cm-1": 144, "symmetry": "Eg", "area_percent_of_strongest": null, "kinetic_energy_and_motion": "Fe 94%"}, {"frequency_cm-1": 233, "symmetry": "Eg", "area_percent_of_strongest": null, "kinetic_energy_and_motion": "Fe 90%"}, {"frequency_cm-1": 291, "symmetry": "Eg", "area_percent_of_strongest": null, "kinetic_energy_and_motion": "O 91%"}, {"frequency_cm-1": 307, "symmetry": "B2g", "area_percent_of_strongest": null, "kinetic_energy_and_motion": "Fe 83%, O 17%"}, {"frequency_cm-1": 311, "symmetry": "A1g", "area_percent_of_strongest": null, "kinetic_energy_and_motion": "Fe 100%"}, {"frequency_cm-1": 393, "symmetry": "B1g", "area_percent_of_strongest": null, "kinetic_energy_and_motion": "O 100%"}, {"frequency_cm-1": 413, "symmetry": "Eg", "area_percent_of_strongest": null, "kinetic_energy_and_motion": "O 96%; stretches Fe–O"}, {"frequency_cm-1": 455, "symmetry": "Eg", "area_percent_of_strongest": null, "kinetic_energy_and_motion": "O 97%; stretches Fe–O"}, {"frequency_cm-1": 548, "symmetry": "A1g", "area_percent_of_strongest": null, "kinetic_energy_and_motion": "O 100%; stretches Fe–O"}, {"frequency_cm-1": 586, "symmetry": "Eg", "area_percent_of_strongest": null, "kinetic_energy_and_motion": "O 100%; stretches Te–O"}, {"frequency_cm-1": 621, "symmetry": "B2g", "area_percent_of_strongest": null, "kinetic_energy_and_motion": "O 96%; stretches Fe–O"}, {"frequency_cm-1": 627, "symmetry": "A1g", "area_percent_of_strongest": null, "kinetic_energy_and_motion": "O 100%; stretches Te–O and Fe–O"}, {"frequency_cm-1": 630, "symmetry": "B2g", "area_percent_of_strongest": null, "kinetic_energy_and_motion": "O 87%; stretches Fe–O and Te–O"}, {"frequency_cm-1": 738, "symmetry": "A1g", "area_percent_of_strongest": null, "kinetic_energy_and_motion": "O 100%; stretches Te–O and Fe–O"}, {"frequency_cm-1": 762, "symmetry": "B2g", "area_percent_of_strongest": null, "kinetic_energy_and_motion": "O 99%; stretches Fe–O and Te–O"}], "optical_modes_by_where_symmetry_allows_them": {"Raman": "4A1g + 2B1g + 4B2g + 6Eg", "infrared": "4A2u + 8Eu", "neither Raman nor infrared": "A1u + 2A2g + 5B1u + B2u"}, "mean_electronic_permittivity_in_PBEsol": null}, "structure": {"cell": {"a": 4.618, "c": 9.126}, "sites": [["Fe", "4e", 0, 0, 0.3348], ["Te", "2a", 0, 0, 0], ["O", "4f", 0.2961, 0.2961, 0], ["O", "8j", 0.3077, 0.3077, 0.3396]], "relaxed_in": "r²SCAN+U (U = 2.5 eV on Fe)", "starting_structure": "a measured one from the Crystallography Open Database"}, "measured": ["The measured highest Raman-active phonon that isn't an LO mode is 785 cm⁻¹, at 300 K, by Raman spectroscopy (Pal et al., arXiv:2107.06269, 2021).", "A measured frequency includes anharmonicity, which a harmonic one leaves out, and a mode that the measurement doesn't see can lie higher."], "ground_state": {"method": "r²SCAN+U", "program": "dft", "energy_above_hull_meV_per_atom": 0, "magnetic_order": "antiferromagnetic"}, "notes_on_the_results": {"notes": ["By the unsettled areas, the line of largest area, at 738 cm⁻¹ and of symmetry A1g, has an efficiency of 141162 × 10⁻⁹ per cm and steradian, and 61% of the area of all the lines. Together, they have 230942 × 10⁻⁹ per cm and steradian.", "In the vibration at 738 cm⁻¹, with the largest move of an atom taken as 0.1 Å, the first-order changes of length include +0.08 to +0.10 Å for Te–O (1.93 Å long) and −0.07 to +0.02 Å for Fe–O (2.01 to 2.03 Å long).", "For the three strongest lines by the unsettled areas, the sites with at least 15% of the kinetic energy are: O2 (58%) and O1 (42%) in the A1g line at 738 cm⁻¹; O2 (89%) in the Eg line at 413 cm⁻¹; O1 (83%) in the Eg line at 455 cm⁻¹. An element's sites are numbered in the structure's order.", "With a least direct gap of only 0.52 eV in PBEsol, the Raman strengths are rough, and in our test a gap of 1.2 eV gave ZnO the wrong strongest line. They grow fast as a gap narrows, so any error in the gap shows in them, and a laser of 2.33 eV that is near the real gap, or above it, gives other strengths, by resonance.", "A separate calculation of its harmonic spectrum, by frozen waves, found no imaginary mode at its own wavevectors."]}, "run_times": {"this_property": ["r²SCAN+U finite-difference Γ-point phonons with their ground state (18 atoms, 72 k-points, spin-polarised): 2.9 min on 16 vCPUs (AMD EPYC).", "PBEsol single point, 2 runs (18 atoms, spin-polarised): 12 s (75 k-points) and 27 s (192 k-points) on 4 vCPUs (AMD EPYC).", "PBEsol DFPT Raman tensors and χ⁽²⁾ with their ground state (18 atoms, 75 k-points, 600-point k-mesh for the field's response in a reduced basis, spin-polarised): 32 min on 16 vCPUs (AMD EPYC).", "PBEsol single point with band energies (18 atoms, 192 k-points, bands at 73 k-points, spin-polarised): 17 s on 16 vCPUs (AMD EPYC).", "PBEsol single point with band energies (18 atoms, 192 k-points, bands at 20 k-points, spin-polarised): 33 s on 4 vCPUs (AMD EPYC).", "Together these used 9.5 vCPU-hours."]}}